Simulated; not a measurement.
{"formula": "C8H8EuNO9", "space_group": "P-1", "property": "magnetic ground state among collinear orders", "method": {"name": "r²SCAN+rVV10", "program": "dft", "known_error": "On compounds whose moments are Eu's in our tests, it told rightly whether a magnet has a net moment or is an antiferromagnet in 40 of 65, gave a net moment to 25 of the 51 antiferromagnets, and gave moments to all 6 that have no magnetic order. Its competing phases and elements may have used one too. Put on one zero, their energies agreed within 0.13 meV per atom in nine of ten, but about one magnetic run in fifty ended in another state."}, "notes": ["The moments are spins alone, and a site's is that within a sphere whose radius is about 0.4 of its atom's shortest bond.", "r²SCAN puts Eu's filled 4f levels too high, which narrows the gap of a compound of divalent Eu or closes it, and its volume can be 5% too small. It also binds trivalent Eu too weakly, by about 0.6 eV for each Eu atom beyond its usual error, in our test against measurement.", "Beside the open 4f shell of trivalent Ce, Eu or Yb, the gap in r²SCAN+rVV10 usually opens at the 4f levels, and was 4 to 8 times too narrow in our tests on five oxides."], "caution": "Some of these results are doubtful; see the notes after them.", "structure": {"cell": {"a": 6.883, "b": 8.057, "c": 10.181, "alpha": 77.93, "beta": 73.65, "gamma": 92.36}, "sites": [["N", "2i", 0.1096, 0.2322, 0.0442], ["H", "2i", 0.015, 0.4275, 0.9156], ["H", "2i", 0.2087, 0.0327, 0.1624], ["H", "2i", 0.2424, 0.6878, 0.4368], ["H", "2i", 0.2994, 0.6876, 0.7095], ["H", "2i", 0.3241, 0.0484, 0.7198], ["H", "2i", 0.3521, 0.902, 0.9557], ["H", "2i", 0.4136, 0.6447, 0.5668], ["H", "2i", 0.4269, 0.6947, 0.3053], ["Eu", "2i", 0.2293, 0.3599, 0.3179], ["C", "2i", 0.0899, 0.312, 0.9187], ["C", "2i", 0.0961, 0.9577, 0.4704], ["C", "2i", 0.1393, 0.337, 0.6633], ["C", "2i", 0.1651, 0.2468, 0.8011], ["C", "2i", 0.2006, 0.086, 0.0576], ["C", "2i", 0.2629, 0.0988, 0.8121], ["C", "2i", 0.279, 0.0184, 0.9426], ["C", "2i", 0.4657, 0.5902, 0.0015], ["O", "2i", 0.0406, 0.298, 0.1543], ["O", "2i", 0.0352, 0.4611, 0.6607], ["O", "2i", 0.0965, 0.8045, 0.5312], ["O", "2i", 0.2259, 0.2789, 0.5591], ["O", "2i", 0.234, 0.0446, 0.3682], ["O", "2i", 0.3612, 0.6122, 0.1179], ["O", "2i", 0.347, 0.6191, 0.3925], ["O", "2i", 0.4243, 0.6498, 0.6591], ["O", "2i", 0.4782, 0.3004, 0.1128]], "relaxed_in": "r²SCAN+rVV10", "starting_structure": "a measured one from the Crystallography Open Database"}, "values": {"magnetic_order": "ferromagnetic", "kind_of_order_is_decided_in_this_method": false, "net_moment_μB_per_formula_unit": 6.0, "magnetisation_T": 0.27, "site_moments_μB": {"Eu": 5.98}}, "ground_state": {"method": "r²SCAN+rVV10", "program": "dft", "energy_above_hull_meV_per_atom": 198}, "notes_on_the_results": {"notes": ["The lowest orders that were compared lie within 1 meV per magnetic atom of each other, so in this method the crystal would order only below about 10 K, if at all, unless other pairs of spins couple more strongly.", "The crystal's relaxation moved far from the starting structure.", "Its Eu has a moment of about 6 μB, which marks it as trivalent, or nearly so. The real trivalent ion has no moment in its ground state, since its orbital moment, which is left out here, cancels its spin. r²SCAN+rVV10 also puts its one empty majority-spin 4f level at or just above the Fermi level, which closes any real gap or makes it far too narrow.", "The magnetic order is undecided, since the lowest states are too close to rank with confidence. One of them has opposed spins and no net moment, and the values are for another.", "This is the lowest state found from 16 collinear starts. The gap depends on the order: in r²SCAN+rVV10 and on the same k-points, another state, with opposed spins and no net moment, has a gap that is 0.07 eV wider."]}}